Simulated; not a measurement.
{"formula": "PbTiWO6", "space_group": "P-31c", "property": "orbital make-up of the electronic states", "method": {"name": "r²SCAN, with Löwdin's projections of the states", "program": "our DFT code", "known_error": "In our tests on 61 crystals, our DFT code and VASP agreed within 0.05 eV on a centre and 1 point on a share nine times in ten, but another choice of orbitals often changes a share by 10 to 60% of itself, and typically moves a centre by 0.1 eV, or by 0.3 for an early metal's d and 0.7 for a metal's p."}, "notes": ["Our DFT code projects the states on free atoms' orbitals, made orthogonal by Löwdin's method, and our own script averages over energy, so counts and shares are approximate.", "A shell's centre is the mean energy of the middle 80% of its filled states, over all its element's atoms, and its marks are the means around their 10% and 90% points. Its count includes its share of the bonds, so a formally empty shell has one too.", "What a shell has below the lowest energy that is counted, as in the 2s bands of N, O and F, is left out, so its count can be short.", "Energies are from the valence-band top, and states are counted down to −12 eV, or −17 for Pb 6s. A shell may have gaps between its marks, so its centre is a mean and needn't be a level. Weight in a distant band can pull a mark far out, and the centre too.", "The shares of the highest filled and the lowest empty state are means over any states that are degenerate with them. Those within 0.3 eV can differ, since a flatter band nearby can outweigh that state.", "The rest of the states lies in shells that aren't named, such as most elements' outer s, or in no orbital, as between the atoms. Most metals' empty p shells aren't projected on, so their neighbours' counts and shares take in part of that weight.", "These states are calculated without spin–orbit coupling, which would split Pb 6p and W 5d.", "The remaining notes are on the crystal's structure and ground state.", "The gap in r²SCAN is typically 20 to 30% too narrow, by our tests.", "With spin–orbit coupling a gap in r²SCAN is usually too narrow, so it needn't be nearer the real one than the gap without."], "values": {"filled_shells": {"Pb 6s": {"electrons_per_atom": 1.9, "centre_eV": -5.82, "lower_mark_eV": -7.9, "upper_mark_eV": -1.1}, "Pb 6p": {"electrons_per_atom": 0.7, "centre_eV": -4.22, "lower_mark_eV": -6.1, "upper_mark_eV": -2.2}, "Ti 3d": {"electrons_per_atom": 1.9, "centre_eV": -4.32, "lower_mark_eV": -6.0, "upper_mark_eV": -2.4}, "W 5d": {"electrons_per_atom": 3.0, "centre_eV": -5.45, "lower_mark_eV": -6.3, "upper_mark_eV": -3.4}, "O 2p": {"electrons_per_atom": 4.9, "centre_eV": -3.53, "lower_mark_eV": -5.9, "upper_mark_eV": -1.8}}, "shares_within_0.3_eV_of_the_valence_band_top_percent": {"O 2p": 74, "Pb 6s": 22, "the rest": 2}, "shares_within_0.3_eV_of_the_conduction_band_bottom_percent": {"Ti 3d": 43, "W 5d": 39, "O 2p": 11, "Pb 6p": 6, "the rest": 2}, "shares_of_the_highest_filled_state_percent": {"O 2p": 75, "Pb 6s": 23, "the rest": 2}, "shares_of_the_lowest_empty_state_percent": {"W 5d": 40, "Ti 3d": 31, "Pb 6p": 15, "O 2p": 11, "the rest": 2}}, "structure": {"cell": {"a": 5.179, "c": 10.664}, "sites": [["Pb", "2b", 0, 0, 0], ["Ti", "2c", "1/3", "2/3", 0.25], ["W", "2d", "2/3", "1/3", 0.25], ["O", "12i", 0.0055, 0.3887, 0.6486]], "relaxed_in": "r²SCAN", "starting_structure": "a calculated one from the Alexandria database"}, "ground_state": {"method": "r²SCAN", "program": "our DFT code", "energy_above_hull_meV_per_atom": 32, "magnetic_order": "none"}, "run_times": {"this_property": ["Our DFT code, r²SCAN single point with density of states (18 atoms, 108 k-points, 1,014-point k-mesh for the density of states): 32 s on 16 vCPUs (Intel Xeon)."]}}